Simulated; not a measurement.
{"formula": "HfCrP", "space_group": "Pnma", "property": "vacancy", "of": {"defect": "Cr vacancy", "charge": 0}, "method": {"name": "r²SCAN supercell, relaxed in a fixed cell", "program": "dft", "known_error": "In 25 pure metals the vacancy's energy was 0.3 eV from the measured one on average and up to 1.1 eV off; no alloy or metallic compound was checked, and of magnetic compounds only two oxides, whose O vacancies were 0.3 and 0.9 eV too high."}, "notes": ["It is in an antiferromagnetic supercell of 48 atoms that repeats every 9.7 Å.", "The values leave out spin–orbit coupling.", "The remaining notes are on the crystal's structure and ground state.", "r²SCAN puts the magnetic metals Cr, Fe and Co too low in energy beside many of their compounds, so one that has been made can seem unstable, most of all where that element is among its competing phases.", "r²SCAN can give a metal moments that are too large, or that the real one lacks, and can choose the wrong order."], "caution": "Some of these results are doubtful; see the notes after them.", "values": {"formation_energy_with_its_atom_put_in_its_element_eV": 1.03, "the_same_with_no_atom_moved_eV": 1.11, "element_as": "antiferromagnetic bcc Cr (space group Im-3m)", "change_of_net_moment_muB": 3.9}, "structure": {"cell": {"a": 6.36, "b": 3.693, "c": 7.58}, "sites": [["Hf", "4c", 0.0289, 0.25, 0.173], ["Cr", "4c", 0.1379, 0.25, 0.5568], ["P", "4c", 0.2665, 0.25, 0.865]], "relaxed_in": "r²SCAN", "starting_structure": "a calculated one from the Materials Cloud three-dimensional crystals database, as copied in the data set Massive Atomic Diversity"}, "ground_state": {"method": "r²SCAN", "program": "dft", "energy_above_hull_meV_per_atom": 11, "magnetic_order": "antiferromagnetic"}, "notes_on_the_results": {"notes": ["Relaxing moves the nearest atoms: 4 P by 0.02 Å inwards on average; 2 Cr by 0.01 Å outwards.", "A learned potential (PET-OMat) gave DFT its first guess, and found no other low minimum by pushing the atoms around this vacancy.", "The crystal lies above a mixture that has elemental Cr, so Cr's chemical potential in it may be above the element's, which would raise the energy by as much."]}, "run_times": {"this_property": ["The learned potential PET-OMat, relaxations of a supercell with a vacancy (47 atoms, 1 defect position): 31 s on 16 vCPUs (AMD EPYC).", "r²SCAN relaxation in a fixed cell, 2 runs (3×3×3 k-mesh, spin-polarised, 4 steps): 87 s (48 atoms) and 94 s (47 atoms) on 16 vCPUs (AMD EPYC).", "r²SCAN single point, 3 runs (spin-polarised): from 45 s (12 atoms, 864 k-points) to 6.1 min (47 atoms, 6×6×6 k-mesh) on 16 vCPUs (AMD EPYC), summing to 7.8 min.", "r²SCAN single point (12 atoms, 108 k-points, spin-polarised): 35 s on 4 vCPUs (AMD EPYC).", "Together these used 3.1 vCPU-hours.", "Its runs, timed or not, include those on the perfect crystal, but not any shared ones behind its element's energy."]}}